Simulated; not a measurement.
{"formula": "BaGa2SiS6", "space_group": "P1", "property": "surface energy and band edges", "of": {"face": "(0 1 -2)", "terminations": ["BaS3 (out of BaS6), with GaSi at 2.14 Å beneath it as cut", "3 S (out of BaS6), with Ga at 0.66 Å beneath it as cut"]}, "method": {"name": "r²SCAN on a slab, with HSE06 for the band edges that are marked so", "program": "dft", "known_error": "We haven't tested such a face's values against measurement."}, "notes": ["The cut isn't flat, but goes round some atoms.", "The slab's two sides differ, so its energy and stress are their means, and any pair of numbers is in the order of the terminations.", "The slab is bare and stoichiometric. A learned potential (PET-OMat) chose its cut and starting positions, from which r²SCAN relaxed it, with its middle held. A reconstruction may have been missed.", "The remaining notes are on the crystal's structure and ground state.", "The gap in r²SCAN is typically 20 to 30% too narrow, by our tests."], "caution": "Some of these results are doubtful; see the notes after them.", "values": {"mean_surface_energy_J_per_m2": 0.7, "ionisation_energy_eV": null, "electron_affinity_eV": null, "mean_tensile_surface_stress_averaged_over_directions_N_per_m": 0.3, "outer_atoms_move_out_from_slab_middle_A": [{"S": {"least": -0.16, "greatest": 0.1}, "Ba": -0.41}, {"S": {"least": -0.2, "greatest": 0.27}}]}, "structure": {"cell": {"a": 6.167, "b": 6.251, "c": 6.412, "alpha": 99.25, "beta": 104.03, "gamma": 98.06}, "sites": [["Ba", "1a", 0, 0, 0], ["Ga", "1a", 0.5269, 0.3882, 0.8246], ["Ga", "1a", 0.7881, 0.527, 0.418], ["Si", "1a", 0.3709, 0.8157, 0.5566], ["S", "1a", 0.1132, 0.5954, 0.2998], ["S", "1a", 0.2443, 0.1177, 0.5805], ["S", "1a", 0.4237, 0.7284, 0.8695], ["S", "1a", 0.5669, 0.2587, 0.1388], ["S", "1a", 0.6794, 0.8636, 0.4655], ["S", "1a", 0.8668, 0.4395, 0.7527]], "relaxed_in": "r²SCAN", "starting_structure": "a calculated one from the Materials Project", "slab": {"atoms": 60, "thickness_A": 17.8, "surface_cell": {"a": 6.17, "b": 13.0, "gamma": 102.7}}}, "ground_state": {"method": "r²SCAN", "program": "dft", "energy_above_hull_meV_per_atom": 0, "magnetic_order": "none"}, "notes_on_the_results": {"notes": ["Once relaxed, the slab seems to have an electric field inside, which tilts its levels from one face to the other. So its levels are unreliable, and aren't given as values.", "Relaxing forms new S–S bonds of 2.14 Å.", "The slab has a gap of at most 0.2 eV, because its faces have states of their own or charge passes between them. Moments or a larger reconstruction could widen the gap and lower the energy.", "The cut breaks 7.7 Ba–S (3.46 to 3.79 Å) and 3.8 Ga–S (2.24 to 2.30 Å) bonds per nm², besides 2.6 Ba–S (4.09 Å) contacts, for the two new faces together."]}, "run_times": {"this_property": ["The learned potential PET-OMat, first guess at the structure, which DFT may not use (10 atoms): 10 s on 4 vCPUs (Intel Xeon).", "The learned potential PET-OMat, screening and relaxations of candidate slabs, 4 runs (at most 128 atoms): from 72 s (1 face) to 9.8 min (20 faces) on 16 vCPUs, summing to 15 min.", "r²SCAN single point, 15 runs: from 10 s (40 atoms, 6 k-points, cell with vacuum) to 4.4 min (60 atoms, 45 k-points, cell with vacuum) on 16 vCPUs, summing to 21 min.", "r²SCAN single point, 6 runs: from 16 s (10 atoms, 4×4×4 k-mesh) to 64 s (30 atoms, 16 k-points, cell with vacuum) on 4 vCPUs, summing to 3.5 min.", "r²SCAN relaxation in a fixed cell (30 atoms, 9 k-points, cell with vacuum, 5 steps): 4 s on one H100 GPU.", "r²SCAN relaxation in a fixed cell, 3 runs (cell with vacuum): from 20 s (40 atoms, 6 k-points, 7 steps) to 62 s (60 atoms, 6 k-points, 11 steps) on 16 vCPUs, summing to 1.8 min.", "r²SCAN single point with band energies, 2 runs (cell with vacuum): 28 s (40 atoms, 16 k-points, bands at 20 k-points) and 3.9 min (60 atoms, 15 k-points, bands at 17 k-points) on 16 vCPUs.", "r²SCAN single point with band energies, 2 runs (10 atoms, bands at 1 k-point): 14 s (36 k-points) and 20 s (3×3×3 k-mesh) on 4 vCPUs (Intel Xeon).", "HSE06 single point with band energies (10 atoms, 3×3×3 k-mesh, bands at 7 k-points): 21 s on 16 vCPUs (Intel Xeon).", "HSE06 single point, 2 runs (cell with vacuum): 41 s (30 atoms, 4 k-points) and 2.5 min (40 atoms, 6 k-points) on 16 vCPUs (Intel Xeon).", "Together these used 12 vCPU-hours and 4 s of an H100.", "These runs were for 4 cuts of its faces together."]}}